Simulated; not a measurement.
{"step": "CH3CH2CH2* → CH3CH2CH* + H*", "face": "ZrSi₂(021)", "about": "Part of a network of reactions for the thermal atomic layer deposition of ZrSi2 on itself. The slab was cut from the crystal at rev-vdW-DF2's lattice (a = 3.698, b = 14.789, c = 3.674 Å), and is 8.9 Å thick, with its lowest 56% of atoms held and Si outermost. In rev-vdW-DF2 it had the lowest surface energy, by only 2.8%, of 36 endings of 9 low-index faces that aren't polar, each in its smallest cell, at chemical potentials midway between those of the film's equilibria with its two neighbouring solids. In rev-vdW-DF2's tests of this slab with Cl, CO and an adatom, a finer k-mesh than the energies' moved an energy of adsorption by up to 0.02 eV (1.3%), a wider cell (where the site was the same) by 0.03 eV (2.3%), and more held layers by 0.10 eV (7.1%), where the percentages are of those energies' mean size. By rev-vdW-DF2's static energies this ending would take up more Si even at the film's Si-poor limit, so a lone fragment here binds to a face that would probably be partly covered.", "method": "Plane-wave PAW DFT in our DFT code. rev-vdW-DF2 made the structures and vibrations, from starts that learned potentials proposed, and r²SCAN+rVV10, optB88-vdW and RPBE are single points on those structures. optB88-vdW is close kin to rev-vdW-DF2, so their agreement shows little, and RPBE has no dispersion, so it binds large fragments too weakly. A star marks what is adsorbed. Each fragment is alone in its cell on a clean face, where a film that grows is crowded and rough. Energies are electronic, with no zero-point energy unless they say so. The slab is Zr18Si36, with its lowest 30 atoms held, in a cell of 0.92 nm² by 27.5 Å, with a dipole correction. Its k-mesh is 2×2 shifted for structures and 3×3 for energies, which are extrapolated from a Gaussian smearing of 0.2 eV. Each energy had a search for lower electronic states. rev-vdW-DF2's also tested for a magnet, and the other methods have spin only where it found one. Wavenumbers are with the slab held still, so by the reduced mass the stretch of a bond to one of its atoms is too low, by up to about half where that atom is much the lighter. Reactants and products are each at their lowest found, and apart, from runs that aren't among those timed here. Atoms count as bonded within 1.22 times the sum of their covalent radii plus 0.1 Å, and hollows of different stacking aren't told apart.", "search": "The learned potential PET-MAD began 18 scans and 40 guesses with the bonds half made, and refined the lowest, which it also tried at 24 other places. Another learned potential climbed from 32 copies of the lowest tops. DFT tried 3 of the lowest paths, and a lower one may exist. Moves between sites and conformers are taken to be faster than the step. One calculator jumped between all these structures, which is the likely cause of any warning on its trajectory's energy.", "known_errors": ["Against 15 barriers of small molecules on Ru, Rh, Ir and NiAl, derived from measurements (three are those of functionals that match molecular beams, one of them RPBE), the mean absolute error was 0.41 eV (46% of the mean size) in rev-vdW-DF2, 0.50 (55%) in r²SCAN+rVV10, 0.35 (39%) in optB88-vdW and 0.16 (18%) in RPBE. On average rev-vdW-DF2 put the 7 from the gas 0.56 eV (77%) too low, the 5 splittings on the surface 0.29 eV (31%) too low and the 3 recombinations 0.28 eV (22%) too high. In rev-vdW-DF2, 29 differences between them of over 0.2 eV (0.87 on average) were 58% off, and 86% had the right sign. So rev-vdW-DF2 missed our pass mark (0.2 eV and 25%, with differences under 50% off and 85% right in sign). RPBE met it. Trends between faces are barely tested. No measured case had a halogen, a precursor or a large ligand, or was on Mo or a silicide.", "A random 162 steps were searched again on PET-MAD alone, about three times as hard and from another seed. In rev-vdW-DF2 its top was over 0.1 eV lower (about 14% of a typical barrier) in 24, and that much higher in 11. Only 10 of the lower ones were converged saddles that lead to the products, and those were at most 0.5 eV lower.", "As a test of the program alone, VASP made r²SCAN+rVV10 single points on the same structures for 1099 steps of smaller fragments without spin. Its barriers differed from our DFT code's by a mean 0.004 eV (0.6% of their mean size), and by at most 0.03."], "outcome": "The top is a saddle that was converged on DFT's forces, with a negative curvature along its mode. DFT relaxations from its two sides gave the structures before and after it. Those could stop at 0.05 eV/Å, so either may be a shelf and no true minimum.", "top_above_the_reactants_eV": {"rev-vdW-DF2": 1.03, "r²SCAN+rVV10": 1.12, "optB88-vdW": 1.05, "RPBE": 1.15, "range": "0.12 eV, 11% of their mean size (0.09 eV without RPBE)"}, "reaction_energy_eV": {"rev-vdW-DF2": 0.32, "r²SCAN+rVV10": 0.32, "optB88-vdW": 0.32, "RPBE": 0.43, "range": "0.11 eV, 32% of their mean size (0.00 eV without RPBE)", "signs": "agree"}, "rates": {"about": "By transition-state theory, at kT/h over the highest in free energy of the top and the two sides, with no tunnelling, diffusion or count of equivalent paths. Where two fragments meet, a constant is per site, and is to be multiplied by both coverages. The adsorbate's atoms vibrate harmonically on a rigid slab, with imaginary modes and those under 50 cm⁻¹ raised to that, which understates the entropy of what is loosely bound.", "°C": [200, 300, 400], "forward": {"rev-vdW-DF2_zero_point_change_to_the_top_eV": -0.17, "rev-vdW-DF2_prefactor_over_the_top_at_300_°C_per_s": "6.7e+12", "log10_rate_constant_per_s": {"rev-vdW-DF2": [3.6, 5.3, 6.4], "r²SCAN+rVV10": [2.6, 4.4, 5.7], "optB88-vdW": [3.3, 5.0, 6.3], "RPBE": [2.3, 4.2, 5.5], "range": [1.3, 1.1, 0.9], "range_without_RPBE": [1.0, 0.9, 0.7]}}, "backward": {"rev-vdW-DF2_zero_point_change_to_the_top_eV": -0.03, "rev-vdW-DF2_prefactor_over_the_top_at_300_°C_per_s": "6.2e+12", "log10_rate_constant_per_s": {"rev-vdW-DF2": [5.6, 6.9, 7.8], "r²SCAN+rVV10": [4.5, 6.0, 7.0], "optB88-vdW": [5.2, 6.6, 7.5], "RPBE": [5.4, 6.7, 7.6], "range": [1.1, 0.9, 0.8], "range_without_RPBE": [1.1, 0.9, 0.8]}}}, "in_rev-vdW-DF2": {"apart": {"CH3CH2CH2*": "C to 1 Si and 1 Zr; H to 1 Zr", "CH3CH2CH*": "C to 1 Si and 1 Zr", "H*": "H to 1 Si and 1 Zr"}, "along_the_path": {"before": {"eV_against_the_top_on_the_structures_mesh": -1.03, "parting_C1–H2_Å": 1.13, "bonded": "C to 1 Si and 1 Zr; H to 1 Zr"}, "top": {"eV_against_the_top_on_the_structures_mesh": 0.0, "parting_C1–H2_Å": 1.81, "bonded": "C to 1 Si and 1 Zr; H to 1 Si and 1 Zr"}, "after": {"eV_against_the_top_on_the_structures_mesh": -0.25, "parting_C1–H2_Å": 2.74, "bonded": "C to 1 Si and 1 Zr; H to 1 Si and 2 Zr"}}, "at_the_top": {"bonds_to_the_slab_Å": {"C1–Si(s)": [1.89], "C1–Zr(s)": [2.47], "H2–Si(s)": [1.85], "H2–Zr(s)": [1.99]}, "own_bonds_Å": {"C1–C4": 1.52, "C4–C7": 1.53}, "bader_charge_e": -1.16, "bader_charges_e": {"C1": -0.95, "C4": 0.06, "C7": 0.03}, "work_function_eV": {"clean": 4.95, "with_it": 4.59}, "d_band_centre_of_the_bonded_atoms_when_clean_eV": 1.3, "largest_move_of_a_slab_atom_Å": 0.09, "wavenumbers_cm-1": "856i 55 79 110 190 232 289 459 526 592 773 888 938 993 1030 1056 1187 1253 1293 1353 1389 1422 1438 1445 2901 2927 2931 2948 2994 3005", "structure_Å": "C1 0.00 0.00 0.88; H2 -1.75 0.30 0.56; H3 -0.42 -0.95 1.26; C4 0.40 0.93 2.03; H5 -0.51 1.22 2.58; H6 0.84 1.86 1.64; C7 1.39 0.26 2.99; H8 1.62 0.93 3.84; H9 2.33 0.03 2.48; H10 0.98 -0.67 3.40; Zr(s) -0.99 1.09 -1.10; Si(s) 1.23 -0.47 -0.47; Si(s) -3.51 0.58 0.06"}}, "run_times": ["a search for a fragment's poses with the learned potential PET-MAD (64 atoms): 294 s on 16 vCPUs (AMD EPYC).", "a search for a step's saddles with the learned potential PET-MAD (64 atoms): 686 s on 16 vCPUs (AMD EPYC).", "rev-vdW-DF2 search for a saddle and its ends in our DFT code, with the learned potential PET-MAD choosing the steps (64 atoms): 461 s on 16 vCPUs (AMD EPYC).", "rev-vdW-DF2 relaxation of a slab in our DFT code (54 atoms): 18 s on 16 vCPUs (AMD EPYC).", "rev-vdW-DF2 single point on a slab in our DFT code, with a search for lower electronic states, 3 runs (54 to 64 atoms): 10 to 330 s each on 16 vCPUs (AMD EPYC, Intel Xeon).", "r²SCAN+rVV10 single point on a slab in our DFT code, with a search for lower electronic states, 2 runs (54 to 64 atoms): 81 to 227 s each on 16 vCPUs (AMD EPYC, Intel Xeon).", "optB88-vdW single point on a slab in our DFT code, with a search for lower electronic states, 2 runs (54 to 64 atoms): 28 to 75 s each on 16 vCPUs (AMD EPYC, Intel Xeon).", "RPBE single point on a slab in our DFT code, with a search for lower electronic states, 2 runs (54 to 64 atoms): 42 to 46 s each on 16 vCPUs (Intel Xeon).", "searches for saddles and their ends with a learned potential, and not DFT (64 atoms): 22 s on one shared H100.", "rev-vdW-DF2 force constants of an adsorbate by finite differences in our DFT code, 2 runs (64 atoms): 489 to 1,005 s each on 16 vCPUs (Intel Xeon)."]}